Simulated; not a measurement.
{"formula": "Ti4Co7Ge6", "space_group": "Im-3m", "property": "phonon-limited electrical resistivity", "method": {"name": "An attempt at harmonic phonons and their coupling to the electrons by linear response in r²SCAN, without spin–orbit coupling, and then at the Boltzmann equation, whose result our own script scales to the converged plasma energy", "program": "dft", "known_error": "In our tests it gave 0.35 to 1.6 times the measured resistivities of 37 compounds, and typically 0.85 times."}, "notes": ["The remaining notes are on the crystal's structure and ground state.", "r²SCAN puts the magnetic metals Cr, Fe and Co too low in energy beside many of their compounds, so one that has been made can seem unstable, most of all where that element is among its competing phases.", "r²SCAN can give a metal moments that are too large, or that the real one lacks, and can choose the wrong order."], "caution": "Some of these results are doubtful; see the notes after them.", "structure": {"cell": {"a": 7.613}, "sites": [["Ti", "8c", 0.25, 0.25, 0.25], ["Co", "2a", 0, 0, 0], ["Co", "12d", 0.25, 0, 0.5], ["Ge", "12e", 0.3117, 0, 0]], "relaxed_in": "r²SCAN", "starting_structure": "a calculated one from the Materials Project"}, "values": {"resistivity_300K_microohm_cm": null}, "ground_state": {"method": "r²SCAN", "program": "dft", "energy_above_hull_meV_per_atom": 30, "magnetic_order": "ferrimagnetic"}, "notes_on_the_results": {"notes": ["No value is given. The ground state has moments, which a run in PBEsol didn't keep, and this calculation is of the crystal without them.", "The run's numbers follow all the same. They may be far off.", "The DFT code relaxed the crystal again in r²SCAN, where its volume is 0.9% smaller. Linear response gave its harmonic phonons and their coupling to the electrons, on a mesh that stands for a supercell 13 Å wide. The electrons' smearing of 0.4 eV, with which the phonons were calculated, can hide a weak charge-density wave. For the sums over the Fermi surface, the phonons and their coupling were interpolated onto a much denser mesh.", "By the Boltzmann equation, phonons give a perfect crystal 160 μΩ cm at 300 K.", "Carriers, in r²SCAN: a plasma energy of 1.58 eV, 0.59 states per eV per atom at the Fermi level, and a root mean square speed of 0.14 × 10⁶ m/s.", "Scattering: λ = 0.31, and λ_tr = 0.35 with each collision counted by how much it turns the current. Half of λ_tr comes from phonons under 22.7 meV. The lifetime, by Drude's formula, is 12.3 fs.", "In μΩ cm, the resistivity is 1207 λ_tr over the square of the plasma energy in eV, times 0.93 for how fully 300 K excites the phonons, and times 1.03 for the rest: the current favours the states that scatter least, and the bands change within kT of the Fermi level. With only the temperature and the phonons' excitation changed, as in Ziman's formula, it rises by 0.384% per K at 300 K, and falls to 18.5 μΩ cm at 77 K, where that formula errs high. Half of the resistivity at 77 K comes from phonons under 17.9 meV.", "The mean free path, weighted by the current, is 2.31 nm. That is so short that a real crystal's resistivity would begin to saturate, below this value. A square wire 8 nm wide along an edge of the cubic cell would have 191 μΩ cm, if its walls scatter every electron diffusely. Wires in other directions may differ: in our two tests on cubic metals, they gave up to 7% more in NiAl, and about twice as much in ReO₃.", "By Drude's formula, the resistivity is scaled from the plasma energy on the Fermi surface's mesh to the converged one. The mean free path isn't scaled, and its change with the mesh isn't given. With an eighth of the points on the mesh for the Fermi surface, the resistivity comes out 1% lower, and the wire's differs by 1%. The full mesh's density of states is within 3% of the converged one. The phonons' own mesh wasn't refined.", "The remaining notes are on the crystal's structure and ground state.", "In its magnetic order, a distortion strains the crystal by up to 0.3% and shifts atoms by up to 0.02 Å, which is averaged out in the structure that is given."]}, "run_times": {"this_property": ["r²SCAN single point, 2 runs (17 atoms): 7 s (4×4×4 k-mesh) and 15 s (8×8×8 k-mesh) on 4 vCPUs (AMD EPYC).", "r²SCAN relaxation (17 atoms, 6×6×6 k-mesh, 4 steps): 8 s on 16 vCPUs (AMD EPYC).", "r²SCAN DFPT electron–phonon coupling with its ground state, Boltzmann resistivity and Eliashberg equations (17 atoms, 6×6×6 k-mesh, 2×2×2 q-mesh, 14×14×14 fine k- and q-mesh): 27 min on 60 vCPUs (Intel Xeon).", "Together these used 27 vCPU-hours."]}}